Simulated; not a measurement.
{"formula": "LaPtAuIn", "space_group": "F-43m", "property": "Bader charges", "method": {"name": "r²SCAN, with Bader's analysis of the density", "program": "our DFT code", "known_error": "In our tests on over 100 crystals, our DFT code's and VASP's mean charges of an element differed by 0.01 e in the median, and by about 0.3 e at most, in perchlorates, where our DFT code's match a calculation with all the electrons."}, "notes": ["A Bader charge is not an oxidation state: in a salt it's usually smaller, and in an alloy it also counts how the atoms share the space.", "Our own script averages the atoms' charges, and gives any maximum of the density on a bond between two like atoms of a non-metal or metalloid to those atoms.", "Electrons between the atoms, as in an electride, count as an atom's unless the density has a maximum there.", "The values leave out spin–orbit coupling."], "values": {"mean_charges_e": {"La": 1.6, "Pt": -1.2, "Au": -0.89, "In": 0.49}, "mean_basin_volumes_Å3": {"La": 19.5, "Pt": 25.8, "Au": 24.5, "In": 19.8}}, "structure": {"cell": {"a": 7.1}, "sites": [["La", "4a", 0, 0, 0], ["Pt", "4c", 0.25, 0.25, 0.25], ["Au", "4d", 0.75, 0.75, 0.75], ["In", "4b", 0.5, 0.5, 0.5]], "relaxed_in": "r²SCAN", "starting_structure": "a calculated one from the Alexandria database"}, "ground_state": {"method": "r²SCAN", "program": "our DFT code", "energy_above_hull_meV_per_atom": 127, "magnetic_order": "none"}, "run_times": {"this_property": ["Our DFT code, r²SCAN single point with Bader charges (4 atoms, 13×13×13 k-mesh): 23 s on 4 vCPUs (Intel Xeon)."]}}